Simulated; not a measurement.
{"formula": "Ag2In2GeSe6", "space_group": "Cc", "property": "relaxed structure and ground state", "method": {"name": "r²SCANh", "program": "dft", "in_general": "The crystal is relaxed with density functional theory in a plane-wave PAW code, using r²SCANh, a hybrid of r²SCAN with a tenth of exact exchange, with spin. DFT starts from a learned potential's guess (PET-MAD or PET-OMat) where that lies near the starting structure, and from the starting structure too where the guess goes far. A few collinear magnetic orders are tried wherever a moment survives, and the relaxation keeps the starting symmetry unless such an order lowers it. All this is at 0 K, for perfectly ordered crystals, without zero-point energy, spin–orbit coupling, a Hubbard U or long-range dispersion forces. Here r²SCAN relaxes each crystal first and searches its magnetic orders. r²SCANh then relaxes it again on a coarser k-mesh, and its energy is corrected to the usual mesh by the change that r²SCAN shows between the two. That leaves an error of about 2 meV per atom in an insulator, and up to 20 in a metal. Where both functionals give a crystal no moments and a gap of over 0.15 eV, and r²SCAN shows that the coarser mesh displaces its structure, that is corrected in the same way."}, "values": {"volume_Å3_per_atom": 26.81, "density_g_per_cm3": 5.58, "formation_energy_eV_per_atom": -0.512, "band_gap_eV": 1.47, "least_direct_gap_eV": 1.47, "magnetic_order": "none"}, "structure": {"cell": {"a": 12.865, "b": 7.592, "c": 12.805, "beta": 109.37}, "sites": [["Ag", "4a", 0, 0.0912, 0], ["Ag", "4a", 0.2008, 0.2905, 0.6583], ["In", "4a", 0.018, 0.408, 0.3057], ["In", "4a", 0.3404, 0.0633, 0.004], ["Ge", "4a", 0.2719, 0.2329, 0.2474], ["Se", "4a", 0.01, 0.2612, 0.4878], ["Se", "4a", 0.1973, 0.0121, 0.8051], ["Se", "4a", 0.1987, 0.2601, 0.0557], ["Se", "4a", 0.2225, 0.4833, 0.3274], ["Se", "4a", 0.3926, 0.2284, 0.6184], ["Se", "4a", 0.4631, 0.2438, 0.297]], "relaxed_in": "r²SCANh", "starting_structure": "a measured one from the Crystallography Open Database", "before_relaxation": {"space_group": "Cc", "cell": {"a": 12.692, "b": 7.492, "c": 12.644, "beta": 109.5}, "sites": [["Ag", "4a", 0, 0.089, 0], ["Ag", "4a", 0.2027, 0.2947, 0.6597], ["In", "4a", 0.0205, 0.408, 0.3071], ["In", "4a", 0.3399, 0.0632, 0.0055], ["Ge", "4a", 0.2725, 0.2355, 0.2483], ["Se", "4a", 0.0091, 0.2639, 0.4894], ["Se", "4a", 0.1941, 0.0089, 0.8058], ["Se", "4a", 0.1966, 0.2661, 0.0553], ["Se", "4a", 0.2254, 0.4864, 0.3328], ["Se", "4a", 0.3925, 0.23, 0.62], ["Se", "4a", 0.4647, 0.2465, 0.294]]}}, "measured": ["Measured at an unlisted temperature: a = 12.692 Å, b = 7.492 Å, c = 12.644 Å and β = 109.50° (Krykhovets et al., Journal of Alloys and Compounds, 1999; COD 1509808). The relaxed volume is 4.1% larger. In the measured cell, the relaxed fractional coordinates put every atom within 0.07 Å of its measured place."], "notes_on_the_results": {"notes": ["Relaxed Ag₂In₂GeSe₆: space group Cc, 22 atoms in the primitive cell, 26.81 Å³ per atom, 5.58 g/cm³", "Neighbours: Ag1 and Ag2 have 4 Se at 2.68 to 2.84 Å [AgSe₄, with angles of 84 to 125°]. In1 and In2 have 4 Se at 2.61 to 2.64 Å [InSe₄, with angles of 90 to 118°]. Ge has 4 Se (1 at 2.32, 2 at 2.33 and 1 at 2.34 Å) [GeSe₄ tetrahedron, angles 105 to 117°]. Se1 and Se5 have 2 In at 2.62 Å and 2 Ag at 2.68 to 2.73 Å. Se2, Se3, Se4 and Se6 have 1 Ge at 2.32 to 2.34 Å, 1 In at 2.61 to 2.64 Å and 1 Ag at 2.70 to 2.84 Å. The shortest In–Ge distance is 3.74 Å, Ag–Ge 3.81 Å, In–In 3.94 Å and Ag–Ag 3.96 Å.", "Formation energy: −0.512 eV per atom, from fcc Ag (space group Fm-3m), tetragonal In (space group I4/mmm), Ge (space group Fd-3m) and trigonal Se (space group P3_121).", "Magnetism: no moments. No lower state with moments came from a search in r²SCAN, or from a start with high spins in r²SCANh.", "r²SCAN had relaxed the crystal to 26.87 Å³ per atom.", "Band gap (r²SCANh): 1.47 eV, direct, at Γ. On this structure r²SCAN's gap is 0.90 eV, and direct."]}, "run_times": {"this_calculation": ["The learned potential PET-MAD, first guess at the structure, which DFT may not use (22 atoms): 12 s on 4 vCPUs (Intel Xeon).", "r²SCAN single point, 2 runs (22 atoms): 17 s (15 k-points) and 99 s (18 k-points, spin-polarised) on 4 vCPUs.", "r²SCAN single point, 3 runs (22 atoms): from 33 s (64 k-points) to 66 s (120 k-points) on 16 vCPUs, summing to 2.3 min.", "r²SCAN relaxation (22 atoms, 32 k-points, 5 steps): 29 s on 16 vCPUs (AMD EPYC).", "r²SCANh single point (22 atoms, 15 k-points): 96 s on 16 vCPUs (Intel Xeon).", "r²SCANh single point, 2 runs (22 atoms): 50 s (30 k-points) and 1.8 min (15 k-points, spin-polarised) on 32 vCPUs (AMD EPYC).", "r²SCANh single point (22 atoms, 15 k-points): 7.1 min on 16 vCPUs (Intel Xeon).", "r²SCANh single point (22 atoms, 15 k-points, spin-polarised): 14 min on 32 vCPUs (Intel Xeon).", "PBEsol+U single point (22 atoms, 4 k-points, spin-polarised): 32 s on 4 vCPUs (Intel Xeon).", "r²SCANh relaxation (22 atoms, 15 k-points, 6 steps): 2.0 min on 16 vCPUs (AMD EPYC).", "r²SCAN single point with band energies, 2 runs (22 atoms, 48 k-points): 53 s (bands at 5 k-points) and 91 s (bands at 86 k-points) on 16 vCPUs (Intel Xeon).", "Together these used 13 vCPU-hours."]}}